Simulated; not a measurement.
{"material": "amorphous W₅₀B₄₀N₁₀", "nominal_atomic_percent": {"B": 40.0, "N": 10.0, "W": 50.0}, "how_its_cells_were_made": "The learned potential PET-MAD-S 1.6 cooled 6 melts of about 100 atoms (starting temperature 4100 to 4500 K) at 110 to 120 K/ps, with its pressure corrected to DFT's, to 45% of their starting temperature, and then to 300 K in a few ps. VASP, in r²SCAN at one k-point, without spin, then relaxed each glass's atoms and volume at 0 K. Springs keep nitrogen atoms from pairing while a cell is hot, so a real melt might lose that nitrogen as gas. So fast a quench leaves more disorder than a real glass has, and the composition may really crystallise or unmix.", "cell": "Number 1 of 6. One cell's values scatter about the glass's.", "atoms_in_the_cell": {"B": 40, "N": 10, "W": 50}, "structure": {"method": "A learned potential's quench, relaxed in r²SCAN by VASP.", "cubic_cell_side_angstrom": 10.456, "positions_angstrom": {"B": [[2.62, 1.26, 5.44], [0.54, 4.0, 3.46], [2.41, 7.91, 2.36], [10.02, 9.03, 7.75], [2.12, 3.72, 8.88], [7.84, 1.01, 4.2], [1.42, 3.97, 1.77], [4.15, 0.73, 6.14], [9.04, 5.2, 8.9], [9.23, 0.24, 9.31], [6.9, 2.47, 4.34], [6.18, 1.1, 3.58], [8.27, 5.03, 5.5], [1.36, 7.32, 6.02], [3.09, 8.88, 3.7], [4.61, 1.59, 9.0], [7.2, 4.53, 1.14], [4.37, 0.94, 1.47], [0.27, 1.86, 7.51], [4.29, 2.42, 2.38], [0.28, 10.14, 5.29], [0.69, 8.15, 1.74], [1.04, 8.49, 8.45], [1.94, 5.73, 8.81], [3.86, 8.6, 9.6], [5.63, 7.43, 7.09], [10.27, 6.72, 0.83], [4.88, 5.27, 4.52], [7.32, 4.49, 8.63], [2.54, 9.32, 8.44], [7.7, 10.43, 1.98], [9.21, 1.67, 8.38], [1.91, 4.74, 4.24], [4.94, 2.06, 7.34], [0.24, 1.54, 4.37], [8.3, 5.6, 3.8], [4.64, 6.44, 5.89], [5.89, 0.12, 2.19], [6.05, 5.09, 9.91], [3.35, 6.58, 1.45]], "N": [[8.88, 9.5, 1.58], [2.41, 3.41, 7.45], [0.38, 4.85, 6.62], [6.91, 10.16, 7.41], [8.91, 8.07, 7.37], [1.43, 1.09, 0.65], [4.92, 3.48, 6.81], [9.97, 9.98, 6.55], [5.9, 7.76, 2.57], [7.08, 1.86, 0.11]], "W": [[3.11, 7.17, 7.57], [4.9, 9.73, 7.91], [3.1, 0.16, 10.13], [9.04, 1.27, 6.09], [5.83, 0.19, 10.42], [2.77, 2.84, 0.46], [0.5, 4.8, 10.16], [9.36, 3.74, 7.4], [8.19, 6.3, 10.45], [0.81, 8.41, 4.0], [7.74, 2.17, 2.1], [5.46, 3.11, 0.55], [10.33, 5.81, 4.83], [6.52, 4.35, 3.27], [7.7, 9.02, 8.79], [6.87, 9.16, 3.81], [9.34, 4.7, 2.06], [0.16, 6.49, 7.76], [7.82, 6.37, 7.33], [5.3, 5.28, 7.81], [6.98, 1.53, 8.44], [2.64, 1.36, 7.73], [1.95, 7.66, 10.36], [9.48, 0.02, 3.32], [4.72, 8.68, 5.43], [7.08, 8.57, 1.11], [8.56, 3.27, 10.13], [3.28, 4.58, 6.01], [2.38, 9.47, 6.08], [6.32, 0.66, 5.8], [5.6, 6.13, 1.44], [6.71, 6.64, 5.0], [5.68, 7.41, 9.44], [6.96, 3.49, 6.37], [3.68, 4.56, 2.63], [4.29, 8.69, 1.5], [9.11, 7.54, 2.65], [9.79, 8.82, 10.41], [4.76, 2.85, 4.8], [1.26, 6.03, 2.38], [8.93, 8.56, 5.34], [9.03, 3.23, 4.31], [1.92, 10.16, 2.07], [0.18, 2.1, 2.04], [3.64, 5.25, 10.07], [1.05, 3.04, 5.86], [2.89, 6.77, 4.56], [4.09, 0.39, 3.76], [2.3, 2.47, 3.53], [0.47, 1.98, 9.63]]}}, "density": {"method": "The volume that VASP's r²SCAN gave after the learned potential's quench.", "known_error": "Against 31 measured amorphous metals it was 3% high on average, and its root-mean-square error in a change was 9%.", "g_per_cm3": 14.2}, "resistivity": {"method": "Calculated by the Kubo–Greenwood formula, in r²SCAN without spin, by our plane-wave PAW DFT code, at 500 eV on a shifted 3×3×3 mesh. The formula's delta function is broadened to a half-width of 0.1 eV at 1/e of its height. The conductivity is averaged over the axes. The structure is VASP's relaxed one, with no thermal motion, so the temperature enters only by the Fermi function. Spin–orbit coupling, localisation beyond the cell, and a real sample's impurities, voids and surfaces are left out.", "known_error": "It narrowly missed our bar on 93 measured amorphous metals with under 40% of Mn, Fe and Co. It was about 10% low on average, and the root-mean-square error of the logarithm was 26% (32% among films), against 53% for one constant. By a split made afterwards, the 71 that are based on transition metals give 21% against 28%, with 83% of clearly different pairs in the right order, where our bar is 85%. All ten that measure over 300 µΩ cm came out at 0.4 to 0.7 of that. Only one of the 93 held nitrogen, and none was a boride or phosphide of an early transition metal.", "cautions": ["Some of these results are doubtful; see the notes after them."], "at_300_k_microohm_cm": 214.0, "at_other_broadenings_microohm_cm": {"0.05 eV": 219.0, "0.2 eV": 204.0, "0.4 eV": 196.0}, "notes_on_the_results": {"cautions": ["In this cell, the program found no broadening at which the conductivity is level at 300 K.", "The ten checked alloys that were calculated at over 200 µΩ cm came out at 0.5 to 1.4 of their measured values, and mostly too low."]}}, "density_of_states": {"method": "Our sums over the same levels, in r²SCAN without spin, by our plane-wave PAW DFT code, each broadened by exp(−x²/s²) with s = 0.15 eV, and counting both spins.", "known_error": "It wasn't checked against measurements. A measured Sommerfeld coefficient is larger than the bare one, by the electrons' coupling to vibrations and spins.", "at_the_fermi_level_per_ev_and_atom": 0.35}, "run_times": ["r²SCAN ground state and Kubo–Greenwood sums in our DFT code (100 atoms): 98 s on 16 vCPUs (AMD EPYC)."]}